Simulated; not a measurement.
{"formula": "CsRbCa2Bi2", "space_group": "P4mm", "property": "relaxed structure and formation energy", "method": {"name": "r²SCAN+rVV10", "program": "our DFT code"}, "notes": ["A learned potential took the relaxation's first steps, and DFT finished it. No distortion of lower symmetry was looked for, except any that an order of spins or orbitals brings, so the crystal may be unstable against one.", "The values with spin–orbit coupling rest on a further run, with no atom moved. All the others leave it out. In our tests on six compounds, our DFT code and VASP differed by 0.01 eV per atom on average in the coupling's effect on the formation energy.", "The hull is built from a list of measured and predicted phases of these elements, in the same method. Most of those were relaxed by a learned potential and then loosely by DFT, which in a few left the potential's cell as it was.", "Without spin–orbit coupling, which lowers free atoms of Tl, Pb, Bi and Po, the cohesive energy is too high.", "A label such as Bi1 counts that element's sites, in the structure's order.", "The formation energy is relative to bcc Cs, bcc Rb, fcc Ca and rhombohedral Bi.", "Our list of phases has no other structure of this formula, so none was compared.", "Without spin–orbit coupling, the gap in r²SCAN+rVV10 of a compound of Pb, Bi or Po can be far wider than the real one, as it is in PbTe and Bi₂Te₃.", "With spin–orbit coupling a gap in r²SCAN+rVV10 is usually too narrow, so it needn't be nearer the real one than the gap without."], "structure": {"cell": {"a": 5.454, "c": 8.739}, "sites": [["Cs", "1a", 0, 0, 0], ["Rb", "1b", 0.5, 0.5, 0.2725], ["Ca", "2c", 0.5, 0, 0.6345], ["Bi", "1a", 0, 0, 0.4396], ["Bi", "1b", 0.5, 0.5, 0.8306]], "relaxed_in": "r²SCAN+rVV10", "before_relaxation": {"source": "a calculated one from the Open Quantum Materials Database", "space_group": "P4mm", "cell": {"a": 5.482, "c": 8.817}, "sites": [["Cs", "1a", 0, 0, 0], ["Rb", "1b", 0.5, 0.5, 0.2752], ["Ca", "2c", 0.5, 0, 0.6361], ["Bi", "1a", 0, 0, 0.4395], ["Bi", "1b", 0.5, 0.5, 0.8338]]}}, "values": {"formation_energy_eV_per_atom": -0.901, "energy_above_hull_meV_per_atom": 3, "cohesive_energy_eV_per_atom": 2.76, "band_gap_eV": 1.45, "gap_is_direct": false, "least_direct_gap_eV": 1.58, "density_g_per_cm3": 4.58, "volume_Å3_per_atom": 43.33, "magnetic_order": "none", "formation_energy_with_spin_orbit_eV_per_atom": -0.882, "band_gap_with_spin_orbit_eV": 1.11, "least_direct_gap_with_spin_orbit_eV": 1.18, "dimensions_of_bonding": 3, "is_polar": true, "nearest_neighbours_Å": {"Ca–Bi": 3.22, "Cs–Bi": 3.84, "Rb–Bi": 3.86}, "neighbours": {"Cs": "5 Bi (1 at 3.84 and 4 at 4.13 Å), 4 Ca at 4.20 Å and 4 Rb at 4.53 Å [1 more Bi at 4.90 Å]", "Rb": "5 Bi (1 at 3.86 and 4 at 4.12 Å), 4 Ca at 4.18 Å and 4 Cs at 4.53 Å [1 more Bi at 4.88 Å]", "Ca": "4 Bi at 3.22 Å, 4 Ca at 3.86 Å, 2 Rb at 4.18 Å and 2 Cs at 4.20 Å", "Bi1": "4 Ca at 3.22 Å, 1 Cs at 3.84 Å and 4 Rb at 4.12 Å", "Bi2": "4 Ca at 3.22 Å, 1 Rb at 3.86 Å and 4 Cs at 4.13 Å"}, "lowest_mixture_of_other_formulas": [{"formula": "CsCaBi", "space_group": "P4/nmm", "share_of_atoms": 0.5, "formation_energy_eV_per_atom": -0.924, "structure_is_by_analogy": true}, {"formula": "RbCaBi", "space_group": "P4/nmm", "share_of_atoms": 0.5, "formation_energy_eV_per_atom": -0.883, "structure_is_by_analogy": true}], "energy_above_that_mixture_meV_per_atom": 3}, "notes_on_the_results": {"notes": ["No moments survive from a start with parallel spins.", "The band gap is indirect, from a point near k = (0.21, 0.21, 0) to Γ. The least direct gap lies at Γ. Here k is in the reciprocal axes of the conventional cell."], "on_the_method": {"known_error": "On compounds with a large volume per atom in our tests, it missed measured formation enthalpies by 0.06 eV per atom and volumes by 1.7% on average. Its competing phases and elements may have used any of our builds. Put on one zero, their energies agreed within 0.13 meV per atom in nine of ten, but about one magnetic run in fifty ended in another state."}}, "run_times": {"relaxation_and_ground_state": ["The learned potential PET-MAD, first guess at the structure, which DFT may not use (6 atoms): 10 s on 4 vCPUs (AMD EPYC).", "Our DFT code, r²SCAN+rVV10 single point, 2 runs (6 atoms, 36 k-points): 9 s and 12 s (spin-polarised) on 4 vCPUs (Intel Xeon).", "Our DFT code, r²SCAN+rVV10 relaxation, 2 runs (6 atoms): 21 s (36 k-points, 6 steps) and 26 s (150 k-points, 2 steps) on 4 vCPUs (Intel Xeon).", "Our DFT code, r²SCAN+rVV10 single point with band energies, 3 runs (6 atoms, 36 k-points): from 11 s (bands at 10 k-points) to 20 s (bands at 44 k-points) on 4 vCPUs (Intel Xeon), summing to 42 s.", "Our DFT code, r²SCAN+rVV10+SOC single point with band energies, 2 runs (6 atoms, 36 k-points): 9 s (with a search for the band edges over many further k-points) and 13 s (bands at 11 k-points) on 16 vCPUs (Intel Xeon).", "Together these used 14 vCPU-minutes."]}}